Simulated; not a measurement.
{"formula": "K2ThTeO6", "space_group": "Fm-3m", "property": "spin–orbit splittings at the band edges", "method": {"name": "r²SCAN with spin–orbit coupling", "program": "dft", "known_error": "In our tests on 11 semiconductors with no atom heavier than tellurium, r²SCAN's split-off energies were typically 5% under the measured ones (in Carrier and Wei, arXiv:cond-mat/0403409), while its gaps are usually too narrow, and its spin splittings have had only one test against measurement (Sakano et al., arXiv:1205.3005)."}, "notes": ["The bands, and so the gap, were made self-consistent with spin–orbit coupling, with no atom moved.", "The crystal has an inversion, which with time reversal keeps every level twofold, so no band's spins are split.", "The remaining notes are on the crystal's structure and ground state.", "The gap in r²SCAN is typically 20 to 30% too narrow, by our tests."], "values": {"r²SCAN_gap_without_the_coupling_eV": 3.97, "r²SCAN_gap_with_the_coupling_eV": 3.98, "valence_top_at": "Γ", "conduction_bottom_at": "X", "valence_split_off_energy_eV": 0.018, "valence_spin_splitting_meV": 0, "valence_spin_splitting_coefficient_α_eV_Å": 0, "conduction_spin_splitting_meV": 0, "conduction_spin_splitting_coefficient_α_eV_Å": 0}, "structure": {"cell": {"a": 8.437}, "sites": [["K", "8c", 0.25, 0.25, 0.25], ["Th", "4a", 0, 0, 0], ["Te", "4b", 0.5, 0.5, 0.5], ["O", "24e", 0.2709, 0, 0]], "relaxed_in": "r²SCAN", "starting_structure": "a calculated one from the Alexandria database"}, "ground_state": {"method": "r²SCAN", "program": "dft", "energy_above_hull_meV_per_atom": 0, "magnetic_order": "none"}, "notes_on_the_results": {"notes": ["Without the coupling, the valence edge at Γ is a threefold level. With it, the edge there is fourfold, counting spins, and a twofold level lies 18 meV lower, which is the split-off energy.", "Without the coupling, the conduction edge isn't a threefold level that lies clear of the other bands, so it gets no split-off energy."]}, "run_times": {"this_property": ["r²SCAN+SOC single point with band energies (10 atoms, 4×4×4 k-mesh, with a search for the band edges over many further k-points): 6 s on 16 vCPUs (AMD EPYC)."]}}